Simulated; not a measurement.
{"formula": "Y4InTe2", "space_group": "Cmcm", "property": "plasma frequency and Fermi velocity", "method": {"name": "r²SCAN+rVV10", "program": "The DFT code and BoltzTraP2 26.3.1", "known_error": "In our tests on 28 metals, its plasma frequencies missed the measured ones by 13% in the median and were mostly too high, most of all in the magnets Fe and FeSn, at 1.7 and 2.6 times the measured."}, "notes": ["BoltzTraP2 interpolated the bands from 648 irreducible k-points. The sums over the Fermi surface are at 300 K, without spin–orbit coupling. The plasma frequency is Drude's, unscreened. All electrons are taken to have one mean free path λ, which isn't calculated. Correlations that make electrons heavier are left out."], "structure": {"cell": {"a": 4.208, "b": 13.95, "c": 14.482}, "sites": [["Y", "4a", 0, 0, 0], ["Y", "4c", 0, 0.439, 0.25], ["Y", "8f", 0, 0.2793, 0.6321], ["In", "4c", 0, 0.101, 0.25], ["Te", "8f", 0, 0.359, 0.0595]], "relaxed_in": "r²SCAN+rVV10", "starting_structure": "a calculated one from the Alexandria database"}, "values": {"plasma_frequency_eV": 2.02, "rms_fermi_velocity_1e5_m_per_s": 2.88, "resistivity_times_mean_free_path_1e-16_ohm_m2": 36.7, "lowest_plasma_frequency_eV": 1.45, "highest_plasma_frequency_eV": 2.46, "resistivity_times_mean_free_path_along_best_axis_1e-16_ohm_m2": 25.9, "resistivity_times_mean_free_path_along_worst_axis_1e-16_ohm_m2": 59.7}, "ground_state": {"method": "r²SCAN+rVV10", "program": "dft", "energy_above_hull_meV_per_atom": 109, "magnetic_order": "none"}, "notes_on_the_results": {"notes": ["The plasma frequency is 2.46 eV along a, 2.03 along b and 1.45 along c, with a root mean square of 2.02. On their own k-mesh, these sums have 0.57 states per eV and atom at the Fermi level.", "The resistivity times λ is 25.9 × 10⁻¹⁶ Ω m² along a, 38.0 along b and 59.7 along c, with a harmonic mean of 36.7."]}, "run_times": {"this_property": ["r²SCAN+rVV10 single point with band energies, 7 runs (14 atoms, 180 k-points): from 18 s (bands at 320 k-points) to 78 s (bands at 648 k-points) on 16 vCPUs, summing to 5.1 min.", "BoltzTraP2, band interpolation and Boltzmann transport, 4 runs (14 atoms, 8 bands): from 3 s (50 irreducible k-points) to 5 s (648 irreducible k-points) on 4 vCPUs (AMD EPYC), summing to 14 s.", "Together these used 82 vCPU-minutes."]}}